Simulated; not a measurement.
{"formula": "LiTl2Pu3O12", "space_group": "R-3m", "property": "effective masses", "method": {"name": "r²SCAN without spin–orbit coupling or phonons, as the bare bands' conductivity masses, averaged over each edge's carriers at 300 K", "program": "The DFT code and BoltzTraP2 26.3.1", "known_error": "We have no test on magnets or on f bands, whose masses depend strongly on the functional."}, "notes": ["A carrier's mass is the harmonic mean over directions.", "The distance to the next band is the least at one k-point, among the states within 0.1 eV of the edge.", "The masses are averaged over magnetic domains.", "A density-of-states mass is that of one band with both spins which would hold as many carriers.", "The moments are held in their order, which a real crystal may have lost at 300 K. Another order, even of nearly the same energy, can halve or double a heavy mass.", "Values are capped at 50 mₑ. A heavier mass is only rough, and the interpolation's noise can make it far too light.", "In reality an actinide's 5f bands are much changed by spin–orbit coupling and by correlation, which are left out, so the figures for any edge that is made of them are only a rough guide.", "The remaining notes are on the crystal's structure and ground state.", "A partly filled 5f shell has several states in r²SCAN, and a calculation can end in one that is up to 0.1 eV per atom above the lowest, with another gap and another ranking of the magnetic orders.", "r²SCAN puts the filled 5f levels of plutonium too high and the empty ones too low, so the real gap may be much wider than r²SCAN's, as it was by 1.5 to 2 eV in our tests of three dioxides.", "The ground state's two gaps alone don't show whether spin–orbit coupling has inverted the bands.", "With spin–orbit coupling a gap in r²SCAN is usually too narrow, unless the bands are inverted, so it needn't be nearer the real one than the gap without.", "r²SCAN can choose the wrong magnetic order, or give one to a crystal that really has none."], "caution": "Some of these results are doubtful; see the notes after them.", "values": {"electron_mass_mₑ": 2.8, "electron_masses_by_direction_mₑ": {"in the ab plane": 1.9, "along c": "over 50"}, "electron_density_of_states_mass_mₑ": 3.6, "effective_density_of_conduction_states_at_300_K_per_cm3": 1.7e+20, "conduction_bottom_at": "Γ", "distance_to_the_next_conduction_band_of_its_spin_eV": 0.24, "distance_to_the_conduction_bottom_of_the_other_spin_eV": 0.08, "hole_mass_mₑ": 2.8, "hole_masses_by_direction_mₑ": {"in the ab plane": 2.4, "along c": 3.9}, "hole_density_of_states_mass_mₑ": 1.8, "effective_density_of_valence_states_at_300_K_per_cm3": 6e+19, "valence_top_at": "Γ", "distance_to_the_next_valence_band_of_its_spin_eV": 0.33, "distance_to_the_valence_top_of_the_other_spin_eV": 0.08}, "structure": {"cell": {"a": 7.798, "c": 16.965}, "sites": [["Li", "3a", 0, 0, 0], ["Tl", "6c", 0, 0, 0.3868], ["Pu", "9d", 0.5, 0, 0.5], ["O", "18h", 0.127, 0.873, 0.9338], ["O", "18h", 0.132, 0.868, 0.1946]], "relaxed_in": "r²SCAN", "starting_structure": "a calculated one from the Alexandria database"}, "ground_state": {"method": "r²SCAN", "program": "dft", "energy_above_hull_meV_per_atom": 111, "magnetic_order": "ferrimagnetic", "kind_of_order_is_decided_in_this_method": false}, "notes_on_the_results": {"notes": ["Electrons, whose edge lies at Γ: 1.85 mₑ in the ab plane and 12000 along c, with a harmonic mean of 2.77. Their density-of-states mass, that of one band with both spins which would hold as many carriers as all their valleys do, is 3.56 mₑ. At the edge's own wavevector, the next band of its spin lies 0.38 eV higher. Among the states within 0.1 eV of the edge, that vertical distance falls to about 0.24 eV. The other spin's edge lies about 0.08 eV higher.", "HSE06 puts a band edge in another valley, so the masses may differ from these.", "The gap of these bands, 1.08 eV, is well under HSE06's, 2.32, so their edges may be other states than the real ones, or have other shapes.", "The remaining notes are on the crystal's structure and ground state.", "The ground state's moments on plutonium are the spins alone, without the orbital moments that spin–orbit coupling brings. The real moments on plutonium, and their order, may be quite different, or they may vanish.", "The magnetic order is undecided, since the lowest states are too close to rank with confidence."]}, "run_times": {"this_property": ["r²SCAN single point with band energies, 4 runs (18 atoms, 196 k-points, spin-polarised): from 94 s (bands at 55 k-points) to 3.5 min (bands at 320 k-points) on 16 vCPUs (Intel Xeon), summing to 10 min.", "BoltzTraP2, band interpolation and Boltzmann transport (18 atoms, 12 bands, 315 irreducible k-points): 6 s on 4 vCPUs (AMD EPYC).", "Together these used 2.7 vCPU-hours."]}}